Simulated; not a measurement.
{"material": "amorphous Hf₀.₉Tm₀.₁O₁.₉₅ on 4H-SiC", "family": "amorphous insulators on GaN and silicon carbide", "design": {"channel": "4H-SiC", "host": "Hf", "guest": "Tm", "share": 0.1, "nitrogen": 0}, "what": "one cell of amorphous Hf₀.₉Tm₀.₁O₁.₉₅", "formula": "Hf32Tm4O70", "method": "Quenched from the melt with the learned potential PET-MAD, which also gave the vibrations, and relaxed with its cell in r²SCAN (our DFT code). The gap with vibrations is from one snapshot, so its difference from the gap at rest is noisy. A gap is at Γ. It passes over one filled level for every 20 anions, and up to as many empty ones that are spread over fewer than ten atoms. The optical permittivity is from r²SCAN in VASP.", "check_against_measurements": {"summary": "Barriers for holes were compared with 18 photoemission values from three groups, mostly of simple oxides on GaN. A change of insulator within one group's values was 0.63 eV off, against 1.03 eV for predicting no change, but among the metal oxides alone it was hardly better than predicting no change. Barriers for electrons failed the same check (1.6 eV off, no better than no change), and oxynitrides, the interface's own dipole and the other properties are unchecked.", "properties": {"barrier for holes": {"bar": "missed, with an error in a change of 0.63 eV, where 0.5 was allowed and predicting no change gives 1.03", "least_change_taken_as_resolved": "0.65 eV"}}, "failed": {"barrier for electrons": "an error in a change of 1.63 eV, against a bar of 0.50 and 1.60 for predicting no change"}}, "known_limit": "Against 12 measured cases on GaN and SiC, ten of this method's conduction edges were within about 0.8 eV, as often high as low. MgO's was about 3 eV too low, and that of an oxide of Al and Ti 1.5 eV too high. So a change in the barrier for electrons between insulators was no better than predicting none. Where our DFT code holds a lanthanide's 4f shell in the core, it uses pslibrary's PAW files with an added f projector. That projector was set by agreement with VASP, so a repeat in VASP isn't wholly independent.", "caveats": ["The learned potential treated Tm as Lu. DFT has Tm with its 4f shell in the core, so the edges leave out any 4f levels.", "By our own rule, a cell is partly crystallised if its cations' strongest Bragg peak is over half a perfect crystal's. Glassy ones have 0.15 to 0.4 of it, and some lie between.", "The hybrid's gaps of these glasses can miss those of real films by about 2 eV either way. Silica's is 9.9 eV against a measured 8.9 (Afanas'ev and Stesmans, 2000), and MgO's barriers on GaN are 2.3 eV for holes and 0.1 for electrons, against a measured 1.2 and 2.8 (Supardan and colleagues, 2019)."], "quench_ps": 13.8, "partly_crystallised": false, "density_g_cm3": 9.341, "optical_permittivity_zz": 4.25, "gap_ev": {"r2scan": 4.371, "hse06": 5.46, "dielectric_dependent_pbe0": 6.082, "dielectric_dependent_pbe0_with_vibrations": 5.815}, "cations": {"Hf": {"anions_around": 6.906, "median_bond_angstrom": 2.124}, "Tm": {"anions_around": 7.0, "median_bond_angstrom": 2.281}}, "largest_force_left_ev_angstrom": 0.012, "structure_from_learned_potential": {"lattice_angstrom": [[11.095, 0.0, 0.0], [0.0, 11.095, 0.0], [0.0, 0.0, 11.095]], "sites_fractional": [["Hf", 0.1621, 0.592, 0.5234], ["O", 0.1564, 0.0729, 0.867], ["O", 0.8313, 0.7214, 0.3236], ["Hf", 0.7547, 0.6154, 0.9228], ["O", 0.7769, 0.1513, 0.2527], ["O", 0.6815, 0.3854, 0.2592], ["O", 0.0638, 0.7461, 0.5932], ["Tm", 0.5657, 0.4604, 0.406], ["O", 0.5941, 0.8395, 0.3187], ["O", 0.5974, 0.2509, 0.7496], ["O", 0.5644, 0.8143, 0.5695], ["O", 0.9737, 0.4588, 0.2506], ["O", 0.9, 0.59, 0.5967], ["O", 0.0492, 0.5586, 0.0565], ["Hf", 0.846, 0.8418, 0.1824], ["Hf", 0.4017, 0.6822, 0.2766], ["Tm", 0.4808, 0.1902, 0.6014], ["O", 0.8543, 0.7494, 0.0214], ["Hf", 0.0437, 0.7401, 0.9997], ["Hf", 0.8335, 0.2576, 0.8447], ["O", 0.1085, 0.3534, 0.7396], ["Hf", 0.5214, 0.9447, 0.1492], ["Hf", 0.0815, 0.0976, 0.0425], ["O", 0.9408, 0.1177, 0.9179], ["O", 0.5125, 0.0546, 0.3025], ["O", 0.4983, 0.9835, 0.9641], ["O", 0.0352, 0.1709, 0.4443], ["Hf", 0.9777, 0.8168, 0.4374], ["O", 0.3593, 0.8505, 0.3323], ["O", 0.0771, 0.4351, 0.5018], ["O", 0.246, 0.3986, 0.9173], ["O", 0.0436, 0.8273, 0.825], ["Hf", 0.3164, 0.9835, 0.937], ["Hf", 0.4864, 0.9469, 0.4456], ["O", 0.1481, 0.9093, 0.0268], ["Tm", 0.7871, 0.004, 0.6005], ["O", 0.85, 0.9137, 0.7534], ["O", 0.1997, 0.6616, 0.916], ["O", 0.028, 0.7896, 0.1835], ["Hf", 0.7805, 0.0995, 0.0643], ["Hf", 0.1305, 0.5593, 0.2298], ["O", 0.6046, 0.0479, 0.5461], ["Hf", 0.3232, 0.3488, 0.0833], ["Hf", 0.681, 0.7342, 0.433], ["Hf", 0.9995, 0.2951, 0.594], ["Tm", 0.8982, 0.5109, 0.411], ["O", 0.1337, 0.1578, 0.6557], ["Hf", 0.0157, 0.013, 0.7555], ["O", 0.1359, 0.901, 0.395], ["O", 0.89, 0.1499, 0.6898], ["Hf", 0.2381, 0.2438, 0.8063], ["Hf", 0.9037, 0.7401, 0.708], ["Hf", 0.5466, 0.1552, 0.9123], ["O", 0.4378, 0.5934, 0.7983], ["Hf", 0.2029, 0.889, 0.2166], ["O", 0.5844, 0.6162, 0.9804], ["O", 0.122, 0.0574, 0.2219], ["O", 0.2042, 0.4029, 0.1956], ["O", 0.7329, 0.6657, 0.7431], ["O", 0.9446, 0.6206, 0.853], ["O", 0.8373, 0.3599, 0.5112], ["O", 0.5377, 0.2735, 0.4393], ["O", 0.3439, 0.8235, 0.8562], ["O", 0.9733, 0.3666, 0.9312], ["O", 0.8894, 0.9503, 0.3422], ["O", 0.3521, 0.055, 0.5126], ["O", 0.4926, 0.6395, 0.4471], ["O", 0.7695, 0.51, 0.0714], ["O", 0.982, 0.2254, 0.1422], ["Hf", 0.4002, 0.6694, 0.9692], ["O", 0.1572, 0.5787, 0.7091], ["O", 0.5546, 0.5806, 0.2455], ["O", 0.9253, 0.9985, 0.1157], ["O", 0.2734, 0.5761, 0.3684], ["O", 0.4974, 0.3355, 0.9589], ["O", 0.3726, 0.3271, 0.7065], ["O", 0.4593, 0.772, 0.1099], ["O", 0.886, 0.3777, 0.7224], ["O", 0.3875, 0.1171, 0.8155], ["O", 0.9874, 0.969, 0.5695], ["O", 0.7028, 0.9313, 0.1116], ["O", 0.1911, 0.9331, 0.6765], ["O", 0.3376, 0.9789, 0.1235], ["O", 0.8125, 0.8129, 0.5396], ["Hf", 0.5874, 0.4668, 0.1139], ["Hf", 0.2032, 0.7601, 0.7451], ["O", 0.0509, 0.6473, 0.3859], ["O", 0.5639, 0.4897, 0.6227], ["O", 0.3113, 0.7051, 0.5984], ["O", 0.5913, 0.1382, 0.0983], ["Hf", 0.5118, 0.4168, 0.7916], ["O", 0.7754, 0.282, 0.0227], ["Hf", 0.168, 0.0314, 0.5265], ["Hf", 0.9106, 0.3937, 0.0955], ["Hf", 0.0967, 0.4939, 0.8609], ["Hf", 0.763, 0.4859, 0.6472], ["O", 0.7154, 0.5591, 0.4659], ["O", 0.2412, 0.7045, 0.1734], ["O", 0.2512, 0.1896, 0.0185], ["O", 0.4716, 0.3306, 0.1945], ["Hf", 0.9587, 0.1141, 0.2932], ["O", 0.715, 0.1047, 0.8877], ["O", 0.6999, 0.451, 0.8294], ["Hf", 0.6024, 0.217, 0.2729], ["Hf", 0.4804, 0.6647, 0.6279], ["O", 0.3938, 0.5255, 0.0774]]}, "structure_after_r2scan": {"lattice_angstrom": [[10.775, -0.255, -0.279], [-0.255, 11.2, -0.163], [-0.279, -0.163, 11.074]], "sites_fractional": [["Hf", 0.168, 0.585, 0.5252], ["O", 0.1567, 0.0725, 0.8739], ["O", 0.8266, 0.7061, 0.3059], ["Hf", 0.7456, 0.6236, 0.9072], ["O", 0.7854, 0.1507, 0.2643], ["O", 0.7255, 0.3883, 0.2331], ["O", 0.0632, 0.7313, 0.5876], ["Tm", 0.4944, 0.4695, 0.4046], ["O", 0.5952, 0.8432, 0.3145], ["O", 0.6096, 0.2608, 0.7631], ["O", 0.593, 0.8338, 0.5617], ["O", 0.9798, 0.4468, 0.2467], ["O", 0.8721, 0.5659, 0.6002], ["O", 0.0477, 0.5574, 0.0557], ["Hf", 0.8382, 0.8395, 0.1775], ["Hf", 0.4092, 0.698, 0.2673], ["Tm", 0.4908, 0.1969, 0.6064], ["O", 0.8514, 0.7573, 0.0117], ["Hf", 0.0417, 0.7391, 0.0002], ["Hf", 0.8281, 0.235, 0.8322], ["O", 0.1003, 0.3485, 0.7433], ["Hf", 0.5216, 0.9628, 0.1568], ["Hf", 0.0853, 0.0998, 0.0466], ["O", 0.9369, 0.1055, 0.9193], ["O", 0.5296, 0.069, 0.3142], ["O", 0.4994, 0.9999, 0.9724], ["O", 0.0448, 0.1602, 0.4525], ["Hf", 0.9843, 0.8038, 0.4268], ["O", 0.3637, 0.8642, 0.3263], ["O", 0.0736, 0.429, 0.505], ["O", 0.2546, 0.4122, 0.9187], ["O", 0.0437, 0.8157, 0.8189], ["Hf", 0.3181, 0.9834, 0.933], ["Hf", 0.4981, 0.9535, 0.4481], ["O", 0.1411, 0.9077, 0.0261], ["Tm", 0.781, 0.9728, 0.5866], ["O", 0.8472, 0.8986, 0.7456], ["O", 0.1988, 0.6615, 0.9185], ["O", 0.0238, 0.7947, 0.1893], ["Hf", 0.7878, 0.1005, 0.0657], ["Hf", 0.1357, 0.5514, 0.2292], ["O", 0.6158, 0.0675, 0.5496], ["Hf", 0.3303, 0.3635, 0.0891], ["Hf", 0.6756, 0.715, 0.4118], ["Hf", 0.9964, 0.285, 0.5909], ["Tm", 0.8811, 0.4935, 0.3942], ["O", 0.1393, 0.1541, 0.6645], ["Hf", 0.014, 0.9997, 0.7563], ["O", 0.1414, 0.9028, 0.3969], ["O", 0.8895, 0.1293, 0.684], ["Hf", 0.2371, 0.2451, 0.8134], ["Hf", 0.8962, 0.7265, 0.697], ["Hf", 0.5547, 0.1717, 0.9266], ["O", 0.4382, 0.6029, 0.8009], ["Hf", 0.2017, 0.8961, 0.2186], ["O", 0.5814, 0.616, 0.9887], ["O", 0.1321, 0.066, 0.2263], ["O", 0.206, 0.3959, 0.1985], ["O", 0.6995, 0.6935, 0.7398], ["O", 0.9331, 0.6147, 0.8484], ["O", 0.8322, 0.3367, 0.4894], ["O", 0.5554, 0.2962, 0.4547], ["O", 0.3523, 0.8227, 0.8632], ["O", 0.9677, 0.3587, 0.9279], ["O", 0.8862, 0.9417, 0.3446], ["O", 0.362, 0.0526, 0.5211], ["O", 0.4926, 0.6606, 0.4529], ["O", 0.7749, 0.5158, 0.0521], ["O", 0.9657, 0.2151, 0.1357], ["Hf", 0.3973, 0.6717, 0.972], ["O", 0.1534, 0.5735, 0.7095], ["O", 0.5714, 0.5983, 0.2575], ["O", 0.9272, 0.9947, 0.1219], ["O", 0.2902, 0.5643, 0.3697], ["O", 0.5048, 0.3598, 0.9735], ["O", 0.3715, 0.3241, 0.7095], ["O", 0.4591, 0.7848, 0.1085], ["O", 0.8647, 0.3531, 0.7081], ["O", 0.3884, 0.1286, 0.8282], ["O", 0.9936, 0.9527, 0.5706], ["O", 0.6996, 0.939, 0.111], ["O", 0.2016, 0.9307, 0.6896], ["O", 0.3352, 0.9899, 0.1215], ["O", 0.8218, 0.7851, 0.5258], ["Hf", 0.6026, 0.4816, 0.1216], ["Hf", 0.2078, 0.7548, 0.7456], ["O", 0.0544, 0.6345, 0.3817], ["O", 0.5365, 0.4966, 0.6175], ["O", 0.3232, 0.7057, 0.6089], ["O", 0.5937, 0.1539, 0.114], ["Hf", 0.5036, 0.4329, 0.7987], ["O", 0.7596, 0.2753, 0.0027], ["Hf", 0.1743, 0.0267, 0.5392], ["Hf", 0.8982, 0.3898, 0.0894], ["Hf", 0.0904, 0.4915, 0.8612], ["Hf", 0.738, 0.4462, 0.6166], ["O", 0.6906, 0.534, 0.4499], ["O", 0.2347, 0.7108, 0.1815], ["O", 0.2475, 0.2085, 0.022], ["O", 0.4838, 0.3566, 0.2204], ["Hf", 0.9639, 0.104, 0.2964], ["O", 0.7053, 0.0887, 0.8882], ["O", 0.6901, 0.473, 0.8051], ["Hf", 0.6262, 0.2352, 0.2885], ["Hf", 0.5085, 0.6803, 0.6403], ["O", 0.3871, 0.5474, 0.1037]]}, "run_times": ["r²SCAN and HSE06 on the channel's crystal in our DFT code (8 atoms): 8 s on 16 vCPUs (Intel Xeon).", "melt, quench and vibrations of the glass with PET-MAD, 6 runs (106 atoms): 1,986 to 2,251 s each on 4 vCPUs (AMD EPYC).", "r²SCAN relaxation of the glass in our DFT code, 6 runs (106 atoms): 213 to 810 s each on 16 vCPUs (AMD EPYC, Intel Xeon).", "levels of the glass in our DFT code, once with HSE06 and twice with dielectric-dependent PBE0, 6 runs (106 atoms): 457 to 835 s each on 16 vCPUs (AMD EPYC, Intel Xeon).", "melt and quench of the insulator on the channel with PET-MAD, 10 runs (286 atoms): 1,159 to 1,837 s each on 16 vCPUs (AMD EPYC).", "r²SCAN relaxation of the stack in our DFT code, 10 runs (382 atoms): 309 to 1,079 s each on 16 vCPUs (AMD EPYC, Intel Xeon)."]}